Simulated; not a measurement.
{"formula": "SrY2O4", "space_group": "Cmcm", "property": "phonon spectrum", "method": {"name": "harmonic phonons by finite displacements in r²SCAN", "program": "The DFT code for the forces and phonopy 4.13 for the interpolation, with our own scripts for the force constants and sums", "known_error": "In our tests of r²SCAN on insulators without moments, the highest optical frequency at Γ, without any longitudinal shift, was typically 1.3% from the measured one (91 crystals) and the entropy at 298 K 1.2% (62), with nine in ten within about 6 and 4%, but one soft polar mode was 30% too low."}, "notes": ["The force constants are from frozen waves at 12 distinct wavevectors, on a superlattice that is at least 15 Å across.", "The LO–TO splitting is from Born charges and ε∞ found by perturbation theory with r²SCAN.", "The optical frequencies at Γ are without the shift of the longitudinal modes.", "The sums over the modes are given whether or not the crystal survives to each temperature, and leave out anharmonicity and thermal expansion.", "An instability between the calculated wavevectors could be missed, as could a weak one to a uniform strain.", "The Debye temperature is that of a Debye spectrum with the same mean frequency, and can lie far from the usual one, which rests on the sound waves.", "The dispersion's lines are in the reciprocal axes of the conventional cell, and run from Γ up to the wave that doubles the primitive cell. A point with * is interpolated, which is least sure for the lowest branches, and can make a real mode imaginary. At ζ = 0 the longitudinal modes have their shift for that direction.", "Wavevectors q are in the reciprocal axes of the conventional cell. After ≡ comes the shortest equivalent one.", "The remaining notes are on the crystal's structure and ground state.", "The gap in r²SCAN is typically 20 to 30% too narrow, by our tests."], "structure": {"cell": {"a": 3.363, "b": 11.15, "c": 11.096}, "sites": [["Sr", "4c", 0, 0.1128, 0.25], ["Y", "8f", 0, 0.3669, 0.0727], ["O", "4a", 0, 0, 0], ["O", "4c", 0, 0.4545, 0.25], ["O", "8f", 0, 0.2645, 0.6087]], "relaxed_in": "r²SCAN", "starting_structure": "a calculated one from the Alexandria database"}, "values": {"has_imaginary_modes": false, "highest_frequency_cm-1": 616, "optical_frequencies_at_gamma_cm-1": [53, 68, 90, 102, 116, 118, 127, 137, 139, 154, 173, 175, 224, 252, 254, 261, 265, 273, 278, 279, 295, 298, 316, 327, 353, 356, 361, 363, 367, 367, 388, 392, 410, 431, 478, 503, 540, 556, 602], "highest_longitudinal_frequency_at_gamma_cm-1": 616, "frequencies_at_zone_boundary_cm-1": {"q = (0, 0, 1/2)": [35, 35, 54, 54, 90, 90, 97, 97, 117, 117, 131, 131, 167, 167, 209, 209, 257, 257, 259, 259, 276, 276, 289, 289, 311, 311, 354, 354, 364, 364, 365, 365, 392, 392, 406, 406, 490, 490, 535, 535, 609, 609], "q = (1, 0, 0) ≡ (0, 1, 0)": [73, 76, 82, 82, 94, 96, 97, 101, 112, 114, 116, 122, 172, 187, 190, 207, 215, 230, 266, 271, 278, 281, 296, 304, 318, 321, 324, 334, 341, 355, 370, 374, 391, 393, 414, 424, 497, 508, 548, 559, 576, 579], "q = (1, 0, 1/2) ≡ (0, 1, 1/2)": [75, 75, 81, 81, 88, 88, 100, 100, 116, 116, 119, 119, 194, 194, 197, 197, 213, 213, 269, 269, 274, 274, 300, 300, 321, 321, 327, 327, 350, 350, 372, 372, 398, 398, 417, 417, 505, 505, 538, 538, 588, 588], "q = (1/2, 1/2, 0)": [84, 94, 109, 112, 130, 135, 154, 164, 165, 167, 186, 197, 213, 228, 228, 240, 246, 247, 274, 278, 306, 312, 327, 334, 335, 345, 352, 357, 363, 366, 376, 378, 385, 400, 412, 414, 416, 425, 491, 519, 527, 559], "q = (1/2, 1/2, 1/2)": [86, 86, 116, 116, 132, 132, 157, 157, 165, 165, 193, 193, 222, 222, 237, 237, 243, 243, 276, 276, 310, 310, 334, 334, 342, 342, 354, 354, 364, 364, 375, 375, 391, 391, 410, 410, 426, 426, 498, 498, 549, 549]}, "dispersion_cm-1": {"(ζ, 0, 0)": {"ζ = 0": [0, 0, 0, 53, 68, 90, 103, 116, 118, 127, 137, 139, 154, 173, 175, 224, 254, 261, 265, 273, 278, 279, 292, 298, 316, 327, 350, 353, 361, 363, 367, 367, 388, 392, 410, 431, 478, 503, 540, 556, 569, 602], "ζ = 1/2*": [78, 101, 102, 125, 129, 134, 148, 161, 163, 170, 189, 200, 214, 217, 228, 240, 248, 260, 270, 270, 321, 322, 323, 326, 334, 338, 353, 355, 369, 369, 372, 373, 386, 404, 406, 412, 417, 424, 491, 518, 528, 559], "ζ = 1": [73, 76, 82, 82, 94, 96, 97, 101, 112, 114, 116, 122, 172, 187, 190, 207, 215, 230, 266, 271, 278, 281, 296, 304, 318, 321, 324, 334, 341, 355, 370, 374, 391, 393, 414, 424, 497, 508, 548, 559, 576, 579]}, "(0, ζ, 0)": {"ζ = 0": [0, 0, 0, 53, 68, 90, 102, 116, 118, 127, 137, 139, 157, 173, 180, 224, 252, 254, 261, 265, 278, 279, 279, 295, 316, 327, 353, 356, 361, 363, 367, 367, 387, 392, 410, 431, 478, 502, 540, 556, 573, 602], "ζ = 1/2*": [48, 57, 65, 89, 89, 91, 99, 100, 105, 115, 121, 136, 150, 180, 182, 227, 236, 256, 258, 277, 280, 280, 281, 298, 318, 330, 333, 338, 342, 363, 370, 376, 383, 389, 419, 425, 485, 513, 540, 564, 566, 592], "ζ = 1": [73, 76, 82, 82, 94, 96, 97, 101, 112, 114, 116, 122, 172, 187, 190, 207, 215, 230, 266, 271, 278, 281, 296, 304, 318, 321, 324, 334, 341, 355, 370, 374, 391, 393, 414, 424, 497, 508, 548, 559, 576, 579]}, "(0, 0, ζ)": {"ζ = 0": [0, 0, 0, 53, 79, 90, 102, 116, 118, 127, 137, 154, 156, 173, 175, 224, 252, 257, 261, 265, 273, 278, 279, 295, 298, 323, 353, 356, 361, 363, 367, 367, 388, 392, 407, 410, 478, 503, 529, 540, 602, 616], "ζ = 1/4*": [19, 29, 46, 48, 72, 92, 101, 116, 118, 126, 127, 138, 160, 172, 191, 220, 254, 257, 260, 262, 274, 277, 283, 293, 302, 320, 353, 355, 362, 363, 366, 366, 388, 398, 401, 411, 481, 499, 530, 539, 604, 614], "ζ = 1/2": [35, 35, 54, 54, 90, 90, 97, 97, 117, 117, 131, 131, 167, 167, 209, 209, 257, 257, 259, 259, 276, 276, 289, 289, 311, 311, 354, 354, 364, 364, 365, 365, 392, 392, 406, 406, 490, 490, 535, 535, 609, 609]}}, "density_of_states": {"bin_width_cm-1": 40, "percent_of_modes": [0, 3, 11, 10, 8, 8, 8, 8, 13, 11, 7, 2, 4, 4, 3, 0]}, "mean_frequency_cm-1": 287, "mean_frequency_by_element_cm-1": {"Sr": 141, "Y": 194, "O": 371}, "debye_temperature_of_the_mean_frequency_K": 551, "widest_gap_cm-1": 0, "zero_point_energy_meV_per_atom": 53.5, "vibrational_free_energy_meV_per_atom": {"50 K": 53, "100 K": 52, "200 K": 41, "298 K": 22, "600 K": -76, "1000 K": -262}, "vibrational_entropy_J_per_K_mol_atoms": {"50 K": 1.4, "100 K": 5.5, "200 K": 14.8, "298 K": 22.5, "600 K": 38.3, "1000 K": 50.7}, "isochoric_heat_capacity_J_per_K_mol_atoms": {"50 K": 3.3, "100 K": 9.3, "200 K": 17.4, "298 K": 20.9, "600 K": 23.8, "1000 K": 24.5}, "isochoric_specific_heat_at_298_K_J_per_g_K": 0.443, "mean_on_site_force_constant_N_per_m": {"Sr": 126, "Y": 240, "O": 140}, "rms_displacement_along_one_axis_at_298_K_Å": {"Sr": 0.083, "Y": 0.067, "O": 0.081}, "rms_displacement_along_one_axis_at_0_K_Å": {"Sr": 0.04, "Y": 0.035, "O": 0.057}, "rms_displacement_by_axis_at_298_K_Å": {"Sr": {"a": 0.073, "b": 0.078, "c": 0.095}, "Y": {"a": 0.067, "b": 0.064, "c": 0.069}, "O": {"a": 0.079, "b": 0.079, "c": 0.084}}}, "measured": ["Measured on SrY2O4 (Pnma): Debye temperature 471 K (polycrystal, from elastic constants, from room-temperature sound velocities, ultrasonic pulse-echo)."], "ground_state": {"method": "r²SCAN", "program": "dft", "energy_above_hull_meV_per_atom": 32, "magnetic_order": "none"}, "notes_on_the_results": {"notes": ["The zone's boundary is listed only where a wave doubles the cell. The softest mode there has 64% of its kinetic energy on Y, 19% on Sr and 17% on O, and moves the atoms mostly along a.", "The spectrum has no gap wider than 6 cm⁻¹.", "The remaining notes are on the crystal's structure and ground state.", "The crystal lies 32 meV per atom above another structure of this formula, a measured one (COD 2002282) in space group Pnma."]}, "run_times": {"this_property": ["r²SCAN single point, 17 runs (14 atoms, 72 k-points): 17 to 51 s each on 4 vCPUs (Intel Xeon), summing to 8.4 min.", "r²SCAN single point, 99 runs: from 6 s (28 atoms, 36 k-points) to 1.9 min (84 atoms, 12 k-points) on 16 vCPUs, summing to 57 min.", "r²SCAN DFPT permittivity and Born charges with their ground state (14 atoms, 48 k-points, further k-points of its own for the field's response): 13 s on 16 vCPUs (AMD EPYC).", "phonopy, phonon spectrum and thermal properties from given force constants (14 atoms): 4 s on 4 vCPUs (AMD EPYC).", "phonopy, phonon density of states from given force constants (14 atoms): 2 s on 4 vCPUs (AMD EPYC).", "phonopy, phonon dispersion from given force constants (14 atoms): 2 s on 4 vCPUs (AMD EPYC).", "Together these used 16 vCPU-hours."]}}